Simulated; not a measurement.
{"formula": "CaLaAl3O7", "space_group": "Cmm2", "property": "lattice thermal conductivity", "of": {"temperature_K": 300}, "method": {"name": "the phonons' Boltzmann equation with three-phonon, four-phonon and isotope scattering, and wave-like tunnelling between branches, on forces from r²SCAN", "program": "The DFT code, phono3py 4.13 and FourPhonon 1.3, with our own scripts for the force constants", "known_error": "In our test of r²SCAN near 300 K on 7 crystals with such strongly damped phonons, it was typically a factor of 1.4 from the measured value, and mostly too low."}, "notes": ["The crystal is taken as perfectly ordered, and any mixing of its elements on one kind of site, as in a solid solution, would usually lower the conductivity, and greatly if their masses differ widely.", "The conductivity is a mean over directions, for the perfect lattice as it is at 0 K, whether or not that survives to this temperature.", "The force constants were fitted to the forces in 70 randomly displaced supercells, with Born charges found by perturbation theory with r²SCAN.", "The strongest bonds set the cubic forces' share, which says little of a loosely held atom.", "The carriers' medians are weighted by the heat that each mode carries, and that of the free path needn't be the product of the other two. These medians follow whichever modes still carry the heat, so more scattering can raise them.", "Branches are counted from the lowest at each wavevector.", "The phonons' mesh has 162 wavevectors, and a listed mode's share of the heat is that of all its equivalent wavevectors together. The modes nearest Γ also stand for the longer waves that the mesh misses, so their shares, and those of the lowest frequencies, depend on the mesh. The four-phonon rates are sampled at random, so the lifetime and share of a mode that is scattered mostly that way can be far off.", "Tunnelling between branches is in the conductivity, and is left out of the shares of the heat and of the medians.", "An element's sites are numbered in the order in which the structure lists them.", "Wavevectors q are in the reciprocal axes of the conventional cell.", "The remaining notes are on the crystal's structure and ground state.", "The gap in r²SCAN is typically 20 to 30% too narrow, by our tests."], "caution": "Some of these results are doubtful; see the notes after them.", "structure": {"cell": {"a": 10.894, "b": 11.169, "c": 5.151}, "sites": [["Ca", "4d", 0.1588, 0, 0], ["La", "4e", 0, 0.3353, 0.0237], ["Al", "4c", 0.25, 0.25, 0.5251], ["Al", "4d", 0.3523, 0, 0.5559], ["Al", "4e", 0, 0.1396, 0.4767], ["O", "2a", 0, 0, 0.3288], ["O", "2b", 0, 0.5, 0.6917], ["O", "4d", 0.3586, 0, 0.2191], ["O", "4e", 0, 0.1406, 0.813], ["O", "8f", 0.1238, 0.2151, 0.3284], ["O", "8f", 0.2126, 0.3755, 0.7154]], "relaxed_in": "r²SCAN", "starting_structure": "a calculated one from the Alexandria database"}, "values": {"conductivity_W_per_m_K": 2.2, "conductivity_by_axis_W_per_m_K": {"a": 2.0, "b": 2.4, "c": 2.0}, "isotopically_pure_conductivity_W_per_m_K": 2.2, "conductivity_in_100_nm_grains_W_per_m_K": 1.9, "conductivity_by_axis_within_one_100_nm_grain_W_per_m_K": {"a": 1.9, "b": 2.2, "c": 1.6}, "frequency_below_which_heat_is_carried_in_100_nm_grains_cm-1": {"50%": 78, "90%": 438}, "percent_of_heat_by_the_lowest_three_branches_in_100_nm_grains": 40, "lattice_thermal_diffusivity_mm2_per_s": 0.96, "isochoric_heat_capacity_MJ_per_m3_K": 2.25, "heat_carriers": {"median_free_path_nm": 12, "median_speed_km_per_s": 3.2, "median_lifetime_ps": 3.1, "percent_of_heat_capacity_that_carries_half_the_heat": 0.53}, "frequency_below_which_heat_is_carried_cm-1": {"50%": 75, "90%": 411}, "percent_of_heat_by_frequency_cm-1": {"0 to 100": 67, "100 to 200": 9, "200 to 300": 6, "300 to 400": 7, "400 to 500": 6, "500 to 600": 1, "over 600": 5}, "percent_of_heat_by_branch": {"1": 10, "2": 24, "3": 12, "4": 8, "5": 10, "6": 3, "7 to 72": 32}, "modes_that_carry_the_most_heat": [{"branch": 2, "at": "q = (1/3, 0, 1/9)", "equivalent_wavevectors": 4, "frequency_cm-1": 49, "speed_km_per_s": 3.7, "lifetime_ps": 16, "percent_of_heat": 8.3}, {"branch": 3, "at": "q = (0, 0, 1/9)", "equivalent_wavevectors": 2, "frequency_cm-1": 50, "speed_km_per_s": 6.8, "lifetime_ps": 12, "percent_of_heat": 7.7}, {"branch": 5, "at": "q = (0, 1/3, 0)", "equivalent_wavevectors": 2, "frequency_cm-1": 75, "speed_km_per_s": 6.7, "lifetime_ps": 7.0, "percent_of_heat": 7.4}, {"branch": 2, "at": "q = (0, 1/3, 1/9)", "equivalent_wavevectors": 4, "frequency_cm-1": 49, "speed_km_per_s": 3.8, "lifetime_ps": 11, "percent_of_heat": 5.8}, {"branch": 4, "at": "q = (1/3, 0, 0)", "equivalent_wavevectors": 2, "frequency_cm-1": 68, "speed_km_per_s": 5.3, "lifetime_ps": 4.9, "percent_of_heat": 3.4}, {"branch": 1, "at": "q = (0, 0, 1/9)", "equivalent_wavevectors": 2, "frequency_cm-1": 25, "speed_km_per_s": 3.4, "lifetime_ps": 16, "percent_of_heat": 2.7}, {"branch": 4, "at": "q = (1/3, 0, 1/9)", "equivalent_wavevectors": 4, "frequency_cm-1": 76, "speed_km_per_s": 4.4, "lifetime_ps": 3.1, "percent_of_heat": 2.3}, {"branch": 1, "at": "q = (0, 1/3, 0)", "equivalent_wavevectors": 2, "frequency_cm-1": 35, "speed_km_per_s": 3.4, "lifetime_ps": 7.7, "percent_of_heat": 2.1}], "heat_capacity_weighted_anharmonic_linewidth_percent_of_frequency": 4.4, "cubic_forces_at_classical_thermal_displacements_percent_of_harmonic": 15, "four_phonon_percent_of_heat_carrying_phonons_scattering": 23, "tunnelling_percent_of_conductivity": 34}, "ground_state": {"method": "r²SCAN", "program": "dft", "energy_above_hull_meV_per_atom": 13, "magnetic_order": "none"}, "notes_on_the_results": {"notes": ["The conductivity would be 26% higher without four-phonon scattering, and unchanged in the relaxation-time approximation.", "Our own correction for the longest sound waves, which phono3py's mesh samples poorly, gives 11% of the conductivity.", "The grains' walls are taken to scatter every phonon. The conductivity in grains includes 0.73 W/(m K) of tunnelling, which was calculated again with the walls' scattering added to the modes' widths. The values by axis within one grain include tunnelling.", "Tunnelling isn't calculated again for the mean values without four-phonon scattering and with one isotope of each element, but is held at 0.73 W/(m K).", "By the fitted force constants, the lowest optical mode at Γ is 70 cm⁻¹, moving the atoms mostly along b, with 63% of its kinetic energy on Ca and 33% on O (21% on O5); and the lowest mode of the waves that double the cell, at q = (1/2, 1/2, 0), is 49 cm⁻¹, with 43% of its kinetic energy on O (20% on O5 and 10% on O6), 38% on La and 10% on Al. A mode can be low because its atoms are heavy, so these shares needn't show which atom is held most loosely.", "At 300 K its phonons are strongly damped. Heat then also shifts their frequencies, which is left out, and can change the value by a third or more.", "A separate calculation of its harmonic spectrum, by frozen waves, found no imaginary mode at its own wavevectors."]}, "run_times": {"this_property": ["Drawing of randomly displaced supercells: 2 s on 4 vCPUs (Intel Xeon).", "r²SCAN single point, 74 runs: from 7 s (72 atoms, 4 k-points) to 56 s (120 atoms, 4 k-points) on 16 vCPUs, summing to 15 min.", "r²SCAN DFPT permittivity and Born charges with their ground state (24 atoms, 32 k-points, further k-points of its own for the field's response): 15 s on 16 vCPUs (AMD EPYC).", "phono3py and FourPhonon, phonon Boltzmann transport with three-phonon scattering and randomly sampled four-phonon processes, after a fit of force constants to given forces (24 atoms, 162 three-phonon q-points): 5.3 min on 16 vCPUs (Intel Xeon).", "Together these used 5.5 vCPU-hours."]}}